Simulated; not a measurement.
{"formula": "Ag3VSe3S", "space_group": "R3m", "property": "point defect", "of": {"defect": "Fe on V's site"}, "method": {"name": "HSE06 supercell at one k-point, with the atoms held where r²SCAN+rVV10 left them after a search in PBEsol, and corrected for its size", "program": "VASP 6.6.1, with our DFT code for the band gap and the permittivities, and pydefect 0.10.1 for the correction", "known_error": "Twelve levels of V to Ni in five semiconductors, none an oxide or halide, lay 0.2 eV too near the valence band on average and up to 0.75."}, "notes": ["Charges from +1 to −3 were calculated, in a supercell of 48 atoms whose images lie 10.3 Å apart. There, at one mean-value k-point, away from Γ, VASP relaxed 24 defect structures with PBEsol, and then, with r²SCAN+rVV10, the best at each charge that the defect held. A relaxation stops, often at its first step in the second functional, once it is predicted to gain under 4 meV more in the first or 8 meV in the second, and that gain is counted. One that runs out of steps may have up to 50 meV left. The size correction (after Kumagai and Oba) uses a static permittivity of 6.5 to 6.9 by axis.", "Only the nearest neighbours are listed, so longer bonds may be left out.", "The remaining notes are on the crystal's structure and ground state.", "r²SCAN+rVV10 puts Cu's and Ag's filled d levels too high, so such a compound's gap is typically 0.6 to 1.1 eV too narrow, and can close."], "caution": "Some of these results are doubtful; see the notes after them.", "structure": {"cell": {"a": 8.378, "c": 10.852}, "sites": [["Ag", "9b", 0.1674, 0.8326, 0], ["V", "3a", 0, 0, 0.1655], ["Se", "9b", 0.1562, 0.8438, 0.2374], ["S", "3a", 0, 0, 0.9614]], "relaxed_in": "r²SCAN+rVV10", "starting_structure": "a calculated one from the Open Quantum Materials Database"}, "values": {"host_band_gap_eV": 1.55, "stable_charges": [0, -1, -2], "transition_levels": [{"charges": "0/-1", "above_valence_band_eV": 0.36, "below_conduction_band_eV": 1.19}, {"charges": "-1/-2", "above_valence_band_eV": 1.04, "below_conduction_band_eV": 0.51}]}, "ground_state": {"method": "r²SCAN+rVV10", "program": "our DFT code", "energy_above_hull_meV_per_atom": 92, "magnetic_order": "none"}, "notes_on_the_results": {"notes": ["VASP then ran HSE06 on three of the defect's structures and on the perfect cell, with the atoms held. Those are the states that were stable in r²SCAN or might become so, with any other spin that lay lowest in PBEsol but that neither of the two could hold, and the hybrid hasn't tested any other charge. The valence-band top is the perfect cell's highest level, moved by r²SCAN's step from its k-point to the true top, and the gap of 1.5 eV is HSE06's by our DFT code.", "As the Fermi level rises through the gap, the defect's charge goes from 0 to −1, then −2. (0/−1) lies 0.36 eV above the valence-band top and 1.19 eV below the conduction-band bottom. (−1/−2) lies 1.04 eV above the valence-band top and 0.51 eV below the conduction-band bottom. No positive state was found to be stable in the gap.", "Counting from the valence-band top, the study from r²SCAN+rVV10's energies, in the same gap, has (0/−1) at 0.47 eV; (−1/−2) at 1.11 eV.", "At a charge of −2, with five unpaired electrons and 79% of the atoms' spin on one Fe, it has 1 S at 2.33 Å and 3 Se at 2.56 Å, where V had 1 S at 2.21 Å and 3 Se at 2.40 Å. At a charge of −1, with four unpaired electrons and 90% of the atoms' spin on one Fe, it has 1 S at 2.28 Å and 3 Se at 2.50 Å, where V had 1 S at 2.21 Å and 3 Se at 2.40 Å. At a charge of 0, with three unpaired electrons and 83% of the atoms' spin on one Fe, it has 1 S at 2.25 Å and 3 Se at 2.45 Å, where V had 1 S at 2.21 Å and 3 Se at 2.40 Å.", "At a charge of −2 at least one starting structure didn't settle, or rearranged the whole cell, and is left out. Where Fe has a partly filled d or f shell, its levels are less sure, since its structures and spins come from semilocal functionals, and a hybrid too can misplace such a shell."]}, "run_times": {"this_property": ["Our DFT code, r²SCAN single point, 2 runs (8 atoms): 10 s (54 k-points) and 15 s (196 k-points) on 4 vCPUs (AMD EPYC).", "Our DFT code, r²SCAN single point with band energies, 3 runs (8 atoms, 108 k-points): from 9 s (bands at 8 k-points) to 44 s (bands at 26 k-points) on 4 vCPUs, summing to 85 s.", "Our DFT code, HSE06 single point with band energies (8 atoms, 80 k-points, bands at 3 k-points): 2.4 min on 16 vCPUs (Intel Xeon).", "Our DFT code, r²SCAN single point with band energies (8 atoms, 108 k-points, bands at 4 k-points): 11 s on 4 vCPUs (Intel Xeon).", "Our DFT code, r²SCAN DFPT Γ-point phonons, permittivity and Born charges with their ground state (8 atoms, 108 k-points, further k-points of its own for the field's response): 53 s on 16 vCPUs (Intel Xeon).", "pydefect, finite-size charge corrections, 25 runs: 2 to 3 s each on 4 vCPUs, summing to 56 s.", "Its runs, timed or not, include those on the perfect crystal, and the semilocal search for the defect's structures."]}}